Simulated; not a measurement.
{"title": "Infrared bands of the groups that end Si(111), with one F on each top Si atom", "sort": "a face's ending", "surface": "Si(111), with one F on each top Si atom", "series": [{"series": "faces that are ended with F", "what_changes": "the surface", "here": "Si(111), with one F on each top Si atom"}], "method": {"structures": "The slab was cut from the bulk crystal, with 3 bilayers and an H-capped back. The lowest bilayer and its H are held. The full, ordered layer is an idealised ending. r²SCAN+rVV10 in our DFT code relaxed the slab. The periodic cell is 11.53 by 11.53 Å at 120°, with about 10 Å of vacuum along z. For this record each method relaxed all but the 27 held atoms again, in that same cell, by our quasi-Newton optimiser on VASP's forces, to 0.015 eV/Å unless a doubt says otherwise.", "dft": "Plane-wave PAW DFT in VASP 6.6.1, with a cutoff of 520 eV, a 2×2 mesh of k-points shifted from Γ by 0.5 and 0.5 of a step, Gaussian smearing of 0.01 eV, a dipole correction, and no spin unless a note says so. A value is r²SCAN+rVV10's unless it names another method.", "vibrations": "Each method's force constants are from central differences of its forces, at ±0.03 Å, or ±0.015 Å for an H on C, N, O, F or another H. Only the atoms whose positions are listed move: the top's ending groups, and usually the atoms that hold them. The others are held in place, and atoms that a translation of the slab relates share their constants.", "bands": "A band gathers nearby modes with one assignment, and gives their summed intensity and their mean wavenumber, weighted by the intensities of r²SCAN+rVV10's modes. Another method's modes, and those with every moving H replaced by D, are matched by overlap, and left out where that is poor. Modes under 300 cm⁻¹ aren't given, nor the slab's own, nor most that are dark because like groups move out of phase. A band's coupling is the kinetic energy that the held neighbours would have as free masses, as a share of its own. It's stated from 4%, where the band is less sure, and the band is left out from 8%, or from 30% for a ligand's own motion. Some that are given still lie among the slab's own phonons, and would mix with them.", "assignments": "Our code makes the assignments, by each bond's share of the potential energy and the bends' kinetic energies. Shares are rough for bends, and for bonds in a ring or a bridge, so a name with a share under half is unsure too. “On” lists a group's bonded neighbours, and a dash says nothing of a bond's order. A force constant is the Cartesian one between the bond's two atoms, along the bond, and not a valence one.", "intensities": "An intensity is the usual double-harmonic one, per mole of cells, for only the named directions of the field. The normal one is from the slope of the whole cell's dipole, so it includes the slab's screening, and is that for a field in the vacuum. That slope is found from the forces in fields of ±0.1 V/Å. The in-plane one sums both directions, from PBEsol's Born charges by perturbation theory, with no dipole correction. These are rough on so few k-points, and what their sum misses zero by is taken off the slab's own heavy atoms."}, "known_errors": ["Against 31 measured bands of groups on semiconductors, r²SCAN+rVV10's wavenumbers (with anharmonicity for stretches of H, and otherwise harmonic) are a median 0.6% off, or 12 cm⁻¹, with 12 too high. 30 are within 6%, and the worst is 7% off. Of 23 differences of 20 cm⁻¹ or more between like bands, 23 have the right sign, and their median error is 30%. That passed our marks, which were a median of 2.5%, nine in ten within 6%, four signs in five, and differences to 50%.", "Intensities weren't checked on surfaces. In 21 measured bands of 8 small gases, r²SCAN+rVV10's are a median 18% off, and lie between 0.7 and 1.6 times the measured ones, which are themselves unsure by 10 to 20%.", "On 10 structures, letting one more shell of atoms move moved the bands above 1200 cm⁻¹ by a median of under 0.1% (at most 0.9%), and moved or split the lower ones by a median 0.7% (at most 7.4%). The former's intensities of over 10 km/mol changed by a median of under 1% (at most 87%).", "On 10 structures, a cutoff of 800 eV with finer grids (or on a metal a finer k-mesh and semicore shells) moved the bands above 1200 cm⁻¹ by a median 0.4% (at most 0.9%), and moved or split the lower ones by a median 0.2% (at most 2.1%). The former's intensities of over 10 km/mol changed by a median 3% (at most 25%).", "Wavenumbers are unscaled, and are for this one structure at rest, with its periodic images moving in phase. Overtones, Fermi resonances, line widths, temperature, other conformers and sites, and coupling to groups that are held are all left out."], "on_this_surface": {"moving_atoms": "Si₉F₉", "modes_given": "1 of 54", "bands": [{"assignment": "Si–F stretch of F on Si", "at": "F64 F65 F66 F67 F68 F69 F70 F71 F72", "modes": 1, "harmonic_per_cm": {"r²SCAN+rVV10": 899, "rev-vdW-DF2": 859, "PBEsol": 878}, "normal_intensity_km_per_mol": {"r²SCAN+rVV10": 240, "rev-vdW-DF2": 220, "PBEsol": 220}, "in_plane_intensity_km_per_mol": {"PBEsol": 0.0}, "bond_Å": {"r²SCAN+rVV10": 1.604, "rev-vdW-DF2": 1.623, "PBEsol": 1.615}, "force_constant_eV_per_Å2": 29.3}], "agreement": "rev-vdW-DF2's wavenumbers lie a mean 4.4% below r²SCAN+rVV10's. PBEsol's wavenumbers lie a mean 2.3% below r²SCAN+rVV10's.", "positions_Å": "Si46 3.84 4.44 13.27; Si47 1.92 7.77 13.27; Si48 5.77 1.11 13.27; Si49 7.69 4.44 13.27; Si50 11.53 -2.22 13.27; Si51 9.61 1.11 13.27; Si52 0.00 4.44 13.27; Si53 15.38 -2.22 13.27; Si54 13.45 1.11 13.27; F64 3.84 4.44 14.87; F65 1.92 7.76 14.87; F66 5.77 1.11 14.87; F67 7.69 4.44 14.87; F68 11.54 -2.22 14.87; F69 9.61 1.11 14.87; F70 0.00 4.44 14.87; F71 15.38 -2.22 14.87; F72 13.45 1.11 14.87"}, "run_times": ["r²SCAN+rVV10 relaxation in VASP, after a rough warm-up in PBEsol (72 atoms): 437 s on 32 vCPUs (AMD EPYC).", "r²SCAN+rVV10 force constants and dipole derivatives by finite differences in VASP, after a rough warm-up in PBEsol, 2 runs (72 atoms): 851 to 1,035 s each on 32 vCPUs (AMD EPYC, Intel Xeon).", "r²SCAN+rVV10 forces in two fields along the normal in VASP, after a rough warm-up in PBEsol (72 atoms): 434 s on 32 vCPUs (AMD EPYC).", "rev-vdW-DF2 relaxation in VASP, after a rough warm-up in PBEsol (72 atoms): 369 s on 16 vCPUs (Intel Xeon).", "rev-vdW-DF2 force constants and dipole derivatives by finite differences in VASP, after a rough warm-up in PBEsol, 2 runs (72 atoms): 1,253 to 1,544 s each on 16 vCPUs (AMD EPYC).", "rev-vdW-DF2 forces in two fields along the normal in VASP, after a rough warm-up in PBEsol (72 atoms): 633 s on 16 vCPUs (AMD EPYC).", "PBEsol relaxation in VASP, after a rough warm-up in PBEsol (72 atoms): 232 s on 16 vCPUs (Intel Xeon).", "PBEsol force constants and dipole derivatives by finite differences in VASP, after a rough warm-up in PBEsol, 2 runs (72 atoms): 712 to 756 s each on 16 vCPUs (AMD EPYC).", "PBEsol Born charges by perturbation theory in VASP, after a rough warm-up in PBEsol (72 atoms): 1,602 s on 16 vCPUs (Intel Xeon).", "PBEsol forces in two fields along the normal in VASP, after a rough warm-up in PBEsol (72 atoms): 386 s on 16 vCPUs (AMD EPYC)."]}